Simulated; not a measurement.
{"formula": "ZrCo6Ge6", "space_group": "P6/mmm", "property": "plasma frequency and Fermi velocity", "method": {"name": "r²SCAN", "program": "The DFT code and BoltzTraP2 26.3.1", "known_error": "In our tests on 28 metals, its plasma frequencies missed the measured ones by 13% in the median and were mostly too high, most of all in the magnets Fe and FeSn, at 1.7 and 2.6 times the measured."}, "notes": ["BoltzTraP2 interpolated the bands from 4374 irreducible k-points. The sums over the Fermi surface are at 300 K, without spin–orbit coupling. The plasma frequency is Drude's, unscreened. All electrons are taken to have one mean free path λ, which isn't calculated. Correlations that make electrons heavier are left out.", "The remaining notes are on the crystal's structure and ground state.", "r²SCAN puts the magnetic metals Cr, Fe and Co too low in energy beside many of their compounds, so one that has been made can seem unstable, most of all where that element is among its competing phases."], "structure": {"cell": {"a": 5.021, "c": 7.684}, "sites": [["Zr", "1a", 0, 0, 0], ["Co", "6i", 0.5, 0, 0.2504], ["Ge", "2c", "1/3", "2/3", 0], ["Ge", "2d", "1/3", "2/3", 0.5], ["Ge", "2e", 0, 0, 0.3404]], "relaxed_in": "r²SCAN", "starting_structure": "a measured one from the Crystallography Open Database"}, "values": {"plasma_frequency_eV": 3.48, "rms_fermi_velocity_1e5_m_per_s": 3.31, "resistivity_times_mean_free_path_1e-16_ohm_m2": 15.4, "lowest_plasma_frequency_eV": 2.24, "highest_plasma_frequency_eV": 5.13, "resistivity_times_mean_free_path_along_best_axis_1e-16_ohm_m2": 7.61, "resistivity_times_mean_free_path_along_worst_axis_1e-16_ohm_m2": 31.4}, "ground_state": {"method": "r²SCAN", "program": "dft", "energy_above_hull_meV_per_atom": 60, "magnetic_order": "none"}, "notes_on_the_results": {"notes": ["The plasma frequency is 2.24 eV in the ab plane and 5.13 along c, with a root mean square of 3.48. On their own k-mesh, these sums have 0.55 states per eV and atom at the Fermi level.", "The resistivity times λ is 31.4 × 10⁻¹⁶ Ω m² in the ab plane and 7.61 along c, with a harmonic mean of 15.4."]}, "run_times": {"this_property": ["r²SCAN single point with band energies (13 atoms, 320 k-points, bands at 48 k-points): 14 s on 4 vCPUs (AMD EPYC).", "r²SCAN single point with band energies, 14 runs (13 atoms, 320 k-points): from 10 s (bands at 105 k-points) to 37 s (bands at 825 k-points) on 16 vCPUs (AMD EPYC), summing to 5.5 min.", "BoltzTraP2, band interpolation and Boltzmann transport, 5 runs (13 atoms, 9 bands): from 5 s (48 irreducible k-points) to 34 s (1,651 irreducible k-points) on 4 vCPUs (AMD EPYC), summing to 60 s.", "BoltzTraP2, band interpolation and Boltzmann transport (13 atoms, 9 bands, 4,374 irreducible k-points): 2.7 min on 32 vCPUs (AMD EPYC).", "Together these used 3.0 vCPU-hours."]}}